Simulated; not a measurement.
{"material": "amorphous In₄₉Mg₂₈Sn₁₇Al₆ oxide", "family": "amorphous oxide semiconductors", "design": {"base": "In", "second": "Sn", "second_percent": 17, "third": "Al", "third_percent": 6, "fourth": "Mg", "fourth_percent": 28}, "nominal_atomic_percent": {"Al": 2.45, "In": 20.04, "Mg": 11.45, "O": 59.1, "Sn": 6.95}, "method": "One cell of this glass, which learned potentials quenched from the melt and DFT then relaxed. One cell's values scatter about the glass's. Springs kept the hot anions from pairing. So fast a quench leaves more disorder than a real glass has, and the composition may really crystallise or unmix. VASP then calculated the cells in r²SCAN+rVV10 at one k-point, without spin. A cell counts as relaxed if no force is over 0.15 eV/Å. A learned potential proposes how the ions follow a strain or a field, and directions in which it slides are pinned. That can leave one cell's modulus a fifth too high. The moduli are Voigt's averages, an upper bound. Neighbours are counted within 1.32 times the cation's usual distance to its three nearest anions, and their means are over the cations. The mean bond length averages each kind of bond's median. The formation energy is from the elements' crystals and molecules, whose runs had their own cutoff and k-meshes, with no correction. The electrons' responses are plain r²SCAN's. The spectrum is of independent electrons on a finer mesh, with the empty bands raised by HSE06's shift. Tauc's line is fitted where α is 30,000 to 200,000 per cm, and no gap is given where it ends well below the cells' lowest transitions. The index is at 633 nm, from ε∞ in a finite field, with that spectrum's dispersion.", "check_against_measurements": {"summary": "Against measurements on dense films and bulk glasses of oxides and oxynitrides, this method's mean error, and its root-mean-square error in a change, were: density 1% low and 5% (45 cases); Young's modulus 18% low and 21% (29 cases); index 1% high and 3% (34 cases); dielectric constant κ 3% low and 37% (76 cases); Tauc gap 13% low and 23% (31 cases, and 1 with no value). Over amorphous materials of all sorts, they were 1% high and 2% for 50 bond lengths, and 1% high and 13% for 53 coordination numbers. No formation energy or thermal conductivity was compared.", "properties": {"density": {"bar": "met", "least_change_taken_as_resolved": "12%"}, "Young's modulus": {"bar": "missed, with an error in a change of 21% (23% among films), against a bar of 11% and 64% for predicting no change", "least_change_taken_as_resolved": "26%"}, "refractive index": {"bar": "missed, with an error in a change of 4.1% among films, against a bar of 3.5% and 19% for predicting no change", "least_change_taken_as_resolved": "7%"}, "dielectric constant κ": {"bar": "missed, with an error in a change of 37% (45% among films), against a bar of 15% and 90% for predicting no change", "least_change_taken_as_resolved": "57%"}, "mean bond length": {"bar": "missed, with an error in a change of 2.7% among films, against a bar of 2% and 22% for predicting no change", "least_change_taken_as_resolved": "4%"}, "mean coordination number": {"bar": "missed, with an error in a change of 13% (15% among films), against a bar of 10% and 69% for predicting no change", "least_change_taken_as_resolved": "17%"}}}, "atoms_in_the_cell": {"Al": 2, "In": 20, "Mg": 11, "O": 58, "Sn": 7}, "density_g_per_cm3": 5.861, "youngs_modulus_gpa": 129.648, "mean_coordination": 5.5, "mean_bond_length_angstrom": 2.105, "formation_energy_ev_per_atom": -2.121, "static_dielectric_constant": 13.93, "refractive_index": 1.985, "tauc_gap_ev": 2.674, "bulk_modulus_gpa": 114.629, "shear_modulus_gpa": 49.427, "electronic_dielectric_constant": 3.765, "hse06_gap_between_levels_at_gamma_ev": 2.571, "failures": [], "structure_from_the_learned_potential": {"cubic_cell_side_angstrom": 10.768, "positions_angstrom": {"Al": [[6.101, 4.097, 5.384], [2.446, 9.973, 10.728]], "In": [[6.166, 5.365, 2.042], [3.368, 3.339, 6.397], [6.923, 0.338, 1.113], [3.349, 9.758, 6.046], [0.412, 10.523, 8.044], [8.929, 3.564, 2.739], [0.336, 7.167, 6.939], [9.084, 2.416, 6.56], [9.9, 2.183, 10.353], [0.893, 9.301, 3.042], [8.696, 0.526, 3.731], [2.996, 4.03, 1.96], [5.885, 1.109, 6.148], [7.917, 0.084, 9.213], [5.362, 6.973, 6.593], [0.263, 6.306, 2.414], [7.983, 9.179, 6.683], [6.418, 7.574, 9.87], [3.604, 0.174, 2.988], [2.677, 2.105, 9.136]], "Mg": [[5.111, 10.524, 9.078], [6.86, 3.038, 8.855], [1.142, 5.228, 9.812], [4.723, 2.131, 0.314], [0.175, 4.535, 5.03], [1.244, 1.597, 1.589], [8.132, 6.473, 4.464], [10.127, 8.154, 9.904], [5.84, 2.552, 3.048], [3.635, 7.292, 1.409], [8.301, 8.203, 1.875]], "O": [[7.557, 4.969, 9.049], [4.96, 10.451, 4.743], [3.969, 7.803, 5.216], [7.046, 7.519, 7.886], [8.934, 0.318, 0.257], [10.312, 4.122, 9.751], [7.644, 1.846, 2.569], [3.534, 0.386, 10.006], [1.562, 8.964, 7.085], [4.401, 8.957, 2.41], [5.022, 3.638, 1.63], [5.325, 6.272, 0.262], [5.014, 3.381, 9.473], [6.973, 7.148, 2.91], [8.346, 7.476, 0.041], [6.718, 8.219, 5.337], [9.636, 5.359, 3.659], [4.182, 9.187, 7.845], [9.584, 4.504, 6.565], [10.668, 0.347, 3.281], [2.721, 5.486, 0.281], [2.673, 4.072, 8.442], [10.45, 2.736, 1.518], [1.656, 4.871, 3.274], [6.859, 2.994, 6.718], [10.767, 6.429, 0.359], [6.344, 1.375, 10.074], [2.093, 10.412, 4.535], [1.936, 10.453, 1.548], [1.607, 6.577, 8.494], [4.187, 5.928, 2.821], [7.427, 9.792, 2.753], [9.19, 7.379, 6.053], [1.123, 9.25, 9.717], [4.397, 5.065, 5.694], [3.388, 8.466, 10.609], [8.038, 4.708, 1.169], [5.044, 2.635, 4.897], [5.116, 1.03, 1.947], [9.999, 8.148, 2.75], [6.89, 4.214, 3.765], [9.351, 9.511, 8.328], [2.003, 7.535, 2.843], [8.651, 1.993, 8.586], [0.799, 1.249, 9.425], [6.406, 9.563, 10.325], [9.831, 2.572, 4.501], [2.654, 2.567, 0.495], [4.437, 6.659, 8.503], [6.934, 5.615, 5.964], [9.742, 6.656, 8.632], [1.496, 3.152, 5.659], [2.331, 1.959, 3.204], [10.734, 0.894, 6.381], [1.315, 6.154, 5.48], [7.989, 0.399, 5.635], [3.752, 1.378, 7.189], [6.515, 10.536, 7.653]], "Sn": [[2.925, 6.275, 4.32], [5.841, 8.776, 3.689], [4.134, 5.077, 9.7], [2.795, 8.066, 8.739], [9.037, 5.51, 10.411], [0.933, 1.505, 4.68], [8.352, 5.862, 7.396]]}}, "structure_relaxed_by_dft": {"cubic_cell_side_angstrom": 10.744, "positions_angstrom": {"Al": [[6.091, 4.103, 5.369], [2.445, 9.935, 10.709]], "In": [[6.148, 5.353, 2.037], [3.367, 3.335, 6.387], [6.904, 0.339, 1.121], [3.359, 9.824, 6.074], [0.417, 10.492, 8.031], [8.894, 3.564, 2.75], [0.339, 7.152, 6.935], [9.086, 2.418, 6.553], [9.86, 2.177, 10.342], [0.889, 9.279, 3.053], [8.68, 0.508, 3.71], [2.973, 4.0, 1.972], [5.905, 1.106, 6.11], [7.906, 0.075, 9.197], [5.352, 6.976, 6.574], [0.259, 6.29, 2.401], [7.973, 9.163, 6.665], [6.388, 7.556, 9.841], [3.594, 0.169, 2.984], [2.649, 2.09, 9.106]], "Mg": [[5.107, 10.484, 9.059], [6.842, 3.026, 8.83], [1.138, 5.194, 9.784], [4.702, 2.117, 0.301], [0.184, 4.53, 5.011], [1.234, 1.587, 1.585], [8.136, 6.509, 4.454], [10.105, 8.134, 9.89], [5.811, 2.548, 3.038], [3.625, 7.262, 1.401], [8.267, 8.195, 1.864]], "O": [[7.525, 4.955, 9.025], [4.966, 10.443, 4.723], [3.976, 7.821, 5.186], [7.031, 7.509, 7.866], [8.923, 0.303, 0.269], [10.276, 4.104, 9.738], [7.616, 1.84, 2.572], [3.521, 0.375, 9.969], [1.588, 8.947, 7.075], [4.382, 8.938, 2.387], [5.002, 3.63, 1.603], [5.307, 6.249, 0.26], [4.976, 3.34, 9.41], [6.954, 7.129, 2.901], [8.312, 7.456, 0.044], [6.722, 8.204, 5.318], [9.607, 5.36, 3.659], [4.225, 9.126, 7.82], [9.582, 4.504, 6.561], [10.652, 0.352, 3.272], [2.707, 5.468, 0.293], [2.642, 4.056, 8.411], [10.421, 2.734, 1.53], [1.646, 4.867, 3.282], [6.848, 2.998, 6.696], [0.0, 6.417, 0.351], [6.336, 1.379, 10.057], [2.091, 10.396, 4.537], [1.934, 10.423, 1.55], [1.6, 6.556, 8.485], [4.183, 5.913, 2.824], [7.396, 9.766, 2.756], [9.186, 7.39, 6.035], [1.12, 9.224, 9.707], [4.397, 5.067, 5.694], [3.403, 8.439, 10.576], [8.008, 4.676, 1.158], [5.019, 2.64, 4.895], [5.091, 1.031, 1.934], [9.961, 8.134, 2.753], [6.863, 4.184, 3.744], [9.335, 9.481, 8.316], [1.999, 7.524, 2.83], [8.629, 1.984, 8.567], [0.778, 1.248, 9.41], [6.396, 9.544, 10.308], [9.822, 2.585, 4.496], [2.637, 2.557, 0.48], [4.428, 6.609, 8.475], [6.934, 5.613, 5.931], [9.718, 6.636, 8.618], [1.498, 3.151, 5.655], [2.335, 1.972, 3.191], [10.723, 0.89, 6.372], [1.319, 6.153, 5.473], [7.992, 0.414, 5.626], [3.696, 1.311, 7.131], [6.503, 10.518, 7.631]], "Sn": [[2.921, 6.287, 4.313], [5.806, 8.742, 3.685], [4.122, 5.046, 9.692], [2.807, 8.032, 8.709], [9.005, 5.499, 10.388], [0.939, 1.508, 4.671], [8.33, 5.85, 7.378]]}}, "run_times": ["melt and quench on the learned potential PET-MAD-S 1.6 (with VASP's single points, to correct its pressure), 6 runs (98 to 105 atoms): 3,525 to 5,143 s each on 16 vCPUs (AMD EPYC, Intel Xeon).", "r²SCAN+rVV10 relaxation in VASP, 6 runs (98 to 105 atoms): 498 to 1,169 s each on 16 vCPUs (AMD EPYC, Intel Xeon).", "r²SCAN response to a field in VASP, 4 runs (98 to 100 atoms): 2,292 to 3,267 s each on 16 vCPUs (AMD EPYC).", "r²SCAN+rVV10 force constants in VASP, 4 runs (98 to 100 atoms): 729 to 1,234 s each on 16 vCPUs (AMD EPYC, Intel Xeon).", "r²SCAN+rVV10 elastic constants in VASP, 6 runs (98 to 105 atoms): 1,393 to 2,005 s each on 16 vCPUs (AMD EPYC, Intel Xeon).", "HSE06 levels in VASP, 4 runs (98 to 100 atoms): 250 to 376 s each on 16 vCPUs (AMD EPYC, Intel Xeon).", "r²SCAN optical spectrum in VASP, 4 runs (98 to 100 atoms): 1,402 to 2,390 s each on 16 vCPUs (AMD EPYC, Intel Xeon)."]}